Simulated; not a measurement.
{"formula": "Ga3AlN4", "space_group": "Cm", "property": "second-order optical susceptibility", "method": {"name": "r²SCAN perturbation theory to third order, for the electrons at low frequency with the ions held", "program": "The DFT code for the response for the crystal's structure, with our own scripts for the figures over directions", "known_error": "In our tests on 17 crystals with gaps over 1.5 eV in r²SCAN, a main entry was typically 15% from the one measured with infrared light and at worst 3 times it, in NaNO₂, and small entries were far rougher."}, "notes": ["The response has local fields but no excitons, and keeps r²SCAN's own gap, which is about 2.9 eV on its k-mesh, though a mesh can miss the band edges.", "d is half of χ⁽²⁾, in Voigt's notation with x along a, y along b and z normal to both. Symmetry, and Kleinman's at low frequency, gives the entries that aren't listed, and all change sign in the inverted crystal.", "A powder's d is Kurtz and Perry's root mean square over orientations, which ignores phase matching. The largest d is a size, without its sign.", "The remaining notes are on the crystal's structure and ground state.", "The gap in r²SCAN is typically 20 to 30% too narrow, by our tests."], "values": {"powder_d_pm_per_V": 1.52, "largest_d_with_pump_and_harmonic_polarised_alike_pm_per_V": 2.0, "light_polarised_for_that_d": "at θ = 53° from z and φ = 78° from x", "d_pm_per_V": {"d31": 1.72, "d32": -1.38, "d33": -0.98, "d12": -0.96, "d13": -0.31, "d11": 0.19}, "refractive_indices_for_light_polarised": {"along c": 2.242, "along b": 2.243, "at θ = 62° from z and φ = 0° from x": 2.277}, "miller_ratio_pm_per_V": 0.022}, "structure": {"cell": {"a": 11.647, "b": 3.164, "c": 5.477, "beta": 118.05}, "sites": [["Ga", "2a", 0, 0, 0], ["Ga", "2a", 0.2487, 0, 0.5817], ["Ga", "2a", 0.498, 0, 0.4964], ["Al", "2a", 0.7482, 0, 0.0808], ["N", "2a", 0.1908, 0, 0.1837], ["N", "2a", 0.4379, 0, 0.7712], ["N", "2a", 0.6879, 0, 0.6937], ["N", "2a", 0.9332, 0, 0.2651]], "relaxed_in": "r²SCAN", "starting_structure": "an ordered model of a disordered alloy, made by putting other elements into a structure from the Materials Project or the Crystallography Open Database and relaxing it with the learned potential PET-OMat"}, "ground_state": {"method": "r²SCAN", "program": "dft", "energy_above_hull_meV_per_atom": 4, "magnetic_order": "none"}, "notes_on_the_results": {"notes": ["Miller's ratio is the powder's d over the cube of the mean linear susceptibility. The run bounds its own numerical error at 0.01 pm/V in an entry of d, which leaves out the errors of the cutoff and the PAW data.", "The structure was relaxed with older ones."]}, "run_times": {"this_property": ["r²SCAN DFPT Raman tensors and χ⁽²⁾ with their ground state (8 atoms, 245 k-points, further k-points of its own for the field's response): 60 s on 16 vCPUs (Intel Xeon)."]}}